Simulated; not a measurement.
{"formula": "PtSn2", "space_group": "P2_1/c", "property": "orbital make-up of the electronic states", "method": {"name": "r²SCAN, with Löwdin's projections of the states", "program": "our DFT code", "known_error": "In our tests on 61 crystals, our DFT code and VASP agreed within 0.05 eV on a centre and 1 point on a share nine times in ten, but another choice of orbitals often changes a share by 10 to 60% of itself, and typically moves a centre by 0.1 eV, or by 0.3 for an early metal's d and 0.7 for a metal's p."}, "notes": ["Our DFT code projects the states on free atoms' orbitals, made orthogonal by Löwdin's method, and our own script averages over energy, so counts and shares are approximate.", "A shell's centre is the mean energy of the middle 80% of its filled states, over all its element's atoms, and its marks are the means around their 10% and 90% points. Its count includes its share of the bonds, so a formally empty shell has one too.", "Energies are from the Fermi level, and states are counted down to −12 eV, or −17 for Sn 5s and Sn 5p. A shell may have gaps between its marks, so its centre is a mean and needn't be a level. Weight in a distant band can pull a mark far out, and the centre too.", "Densities of states are of both spins, and are converged to about 5%, except beside narrow peaks and in dips. Those at the Fermi level are averaged over about 0.1 eV, so beside a steep edge they take in its tail.", "The rest of the states lies in shells that aren't named, such as most elements' outer s, or in no orbital, as between the atoms. Most metals' empty p shells aren't projected on, so their neighbours' counts and shares take in part of that weight.", "These states are calculated without spin–orbit coupling, which would split Pt 5d and Sn 5p."], "values": {"filled_shells": {"Pt 5d": {"electrons_per_atom": 9.0, "centre_eV": -3.66, "lower_mark_eV": -5.4, "upper_mark_eV": -2.1}, "Sn 5s": {"electrons_per_atom": 1.5, "centre_eV": -7.07, "lower_mark_eV": -9.7, "upper_mark_eV": -2.1}, "Sn 5p": {"electrons_per_atom": 2.4, "centre_eV": -3.13, "lower_mark_eV": -7.4, "upper_mark_eV": -0.5}}, "states_at_the_fermi_level_per_eV_per_atom": 0.43, "mean_states_per_eV_per_atom_in_ranges_from_the_fermi_level": {"−1.5 to 0 eV": 0.48, "−0.3 to 0 eV": 0.47, "0 to 0.3 eV": 0.36, "0 to 1.5 eV": 0.29}, "shares_at_the_fermi_level_percent": {"Sn 5p": 73, "Pt 5d": 11, "Sn 5s": 8, "the rest": 7}, "states_at_the_fermi_level_per_eV_per_atom_of_its_element": {"Pt 5d": 0.15, "Sn 5s": 0.053, "Sn 5p": 0.47}}, "structure": {"cell": {"a": 6.936, "b": 6.599, "c": 6.9, "beta": 118.05}, "sites": [["Pt", "4e", 0.2287, 0.0042, 0.2089], ["Sn", "4e", 0.1496, 0.634, 0.3152], ["Sn", "4e", 0.361, 0.1331, 0.6277]], "relaxed_in": "r²SCAN", "starting_structure": "a calculated one from the Open Quantum Materials Database"}, "ground_state": {"method": "r²SCAN", "program": "our DFT code", "energy_above_hull_meV_per_atom": 14, "magnetic_order": "none"}, "notes_on_the_results": {"notes": ["Within 1.5 eV of the Fermi level the density of states, per eV and atom and averaged over about 0.1 eV, is highest (0.52) at −1.10 eV. Within 1.5 eV of the Fermi level it is lowest (0.21) at +1.35 eV.", "The remaining notes are on the crystal's structure and ground state.", "The crystal lies 14 meV per atom above another structure of this formula, a measured one (COD 1539835) in space group Fm-3m."]}, "run_times": {"this_property": ["Our DFT code, r²SCAN single point with density of states (12 atoms, 6×6×6 k-mesh, 1,210-point k-mesh for the density of states): 35 s on 16 vCPUs (AMD EPYC)."]}}